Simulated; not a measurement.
{"formula": "Na2Fe2Cl7", "space_group": "P2_1", "property": "magnetic ordering temperature, exchange couplings and magnons", "method": {"name": "r²SCAN+U+rVV10 (U = 2.5 eV on Fe) fit to collinear orders' energies, with a classical Monte Carlo", "program": "The DFT code and UppASD 6.0.2", "known_error": "On oxides and fluorides with a U it was mostly too low, and came within a quarter of the measured ordering temperature for 7 of 9 in our first test but only 1 of 11 in a second, where it gave 0.1 to 2 times the measured one, and it was far too high for a ferromagnetic iodide."}, "notes": ["The couplings are from the energies of collinear orders, with the relaxed crystal held. 23 runs were made, in cells of up to 44 atoms. The k-meshes have 8 to 16 points.", "In a ferrimagnet the Curie–Weiss temperature describes only the susceptibility far above the transition, and says little about the transition itself.", "The Curie–Weiss temperature is much rougher than an ordering temperature, and can have the wrong sign where couplings compete.", "A coupling's neighbours are the number of such pairs that an atom of its first site has, on average.", "With a U the couplings and magnons may still be too strong. Classical spins order too low, which can hide that in the temperature.", "An element's sites are numbered as they come in the structure.", "The remaining notes are on the crystal's structure and ground state.", "In our tests on five chlorides and bromides, the gap in r²SCAN with a U was up to 1.5 eV too narrow.", "r²SCAN+U+rVV10 can choose the wrong magnetic order, or give one to a crystal that really has none.", "With a U, an order of the d orbitals can distort a crystal far more than it really does."], "caution": "Some of these results are doubtful; see the notes after them.", "values": {"curie_temperature_K": 26, "mean_field_temperature_K": 86, "curie_weiss_temperature_K": -89, "model_keeps_the_order": true, "magnon_bandwidth_meV": 11, "spin_wave_stiffness_meV_Å2": 171, "exchange_stiffness_pJ_per_m": 0.23, "mean_spins_with_what_they_induce_μB": {"Fe1": 4.0, "Fe2": 5.0}, "chief_couplings": [{"pair": "Fe1–Fe2", "distance_Å": 4.27, "neighbours": 1, "spins": "opposed", "J_meV": -5.9}, {"pair": "Fe1–Fe2", "distance_Å": 4.5, "neighbours": 1, "spins": "opposed", "J_meV": -14.9}, {"pair": "Fe1–Fe2", "distance_Å": 5.52, "neighbours": 1, "spins": "opposed", "J_meV": 0.09}, {"pair": "Fe1–Fe2", "distance_Å": 5.79, "neighbours": 1, "spins": "opposed", "J_meV": 0.15}, {"pair": "Fe1–Fe2", "distance_Å": 5.99, "neighbours": 1, "spins": "opposed", "J_meV": -0.07}, {"pair": "Fe1–Fe2", "distance_Å": 7.33, "neighbours": 1, "spins": "opposed", "J_meV": -0.6}, {"pair": "Fe1–Fe2", "distance_Å": 7.46, "neighbours": 1, "spins": "opposed", "J_meV": -0.9}, {"pair": "Fe1–Fe2", "distance_Å": 7.71, "neighbours": 1, "spins": "opposed", "J_meV": -0.7}, {"pair": "Fe2–Fe2", "distance_Å": 6.41, "neighbours": 2, "spins": "parallel", "J_meV": -0.18}, {"pair": "Fe2–Fe2", "distance_Å": 6.78, "neighbours": 2, "spins": "parallel", "J_meV": -0.2}, {"pair": "Fe2–Fe2", "distance_Å": 8.43, "neighbours": 2, "spins": "parallel", "J_meV": -0.29}]}, "structure": {"cell": {"a": 6.407, "b": 12.933, "c": 7.114, "beta": 96.57}, "sites": [["Na", "2a", 0.0754, 0, 0.1315], ["Na", "2a", 0.1741, 0.174, 0.6288], ["Fe", "2a", 0.3084, 0.4697, 0.4757], ["Fe", "2a", 0.4252, 0.7193, 0.8667], ["Cl", "2a", 0.1115, 0.5436, 0.2235], ["Cl", "2a", 0.1772, 0.6428, 0.6648], ["Cl", "2a", 0.2028, 0.3742, 0.7235], ["Cl", "2a", 0.2599, 0.8148, 0.052], ["Cl", "2a", 0.3377, 0.01, 0.4624], ["Cl", "2a", 0.3421, 0.2976, 0.2943], ["Cl", "2a", 0.4012, 0.0973, 0.9643]], "relaxed_in": "r²SCAN+U+rVV10 (U = 2.5 eV on Fe)", "starting_structure": "a calculated one from the Alexandria database"}, "ground_state": {"method": "r²SCAN+U+rVV10", "program": "dft", "energy_above_hull_meV_per_atom": 66, "magnetic_order": "ferrimagnetic"}, "notes_on_the_results": {"notes": ["They are fitted to E = −Σ J e·e over pairs of unit vectors, so a positive J favours parallel spins. There are 16 couplings, out to 8.4 Å, which take in those of longer bonds. Of the couplings, 5 are too small to tell from none, and taken as none. The fit has no separate term for one bond within that reach, at 8.05 Å, so its coupling is either missing or taken in by others. The fit misses the energies by 0.03 meV per spin, where those energies span 23 meV per spin.", "All of one atom's couplings add up to: Fe1 +22.8, Fe2 +21.4 meV. In such a sum each counts as positive where it favours this order. In the model, parallel spins lie 23 meV per spin above this order, with the structure held.", "In the model this order is stable against every small turn, so no spiral, canting or other order lies lower.", "The magnons are from linear spin-wave theory without anisotropy. Their stiffness is the geometric mean of three principal values that run from 110 to 350 meV Å².", "With the same couplings, quantum spins that all had one S would have mean-field and Curie–Weiss temperatures (S + 1)/S times as large as these classical ones. But the model's moments differ in size, and if the real spins do too, no such factor holds.", "The remaining notes are on the crystal's structure and ground state.", "The crystal's relaxation moved far from the starting structure.", "The crystal's relaxation began in space group P2_1/c with 22 atoms in the primitive cell, and didn't keep that symmetry.", "In rougher runs, whose k-points may differ, another magnetic order lies only 0.3 meV per Fe below the one that is given, and has a gap in r²SCAN+U+rVV10 that is about 0.4 eV wider.", "Against the structure on which the magnetic orders were first compared, the lowest one's relaxation shifts atoms by up to 1.18 Å."]}, "run_times": {"this_property": ["r²SCAN+U+rVV10 single point, 23 runs (spin-polarised): from 14 s (22 atoms, 16 k-points) to 69 s (44 atoms, 8 k-points) on 16 vCPUs, summing to 15 min.", "UppASD, classical Heisenberg Monte Carlo temperature scan with the model's ground state and spin waves (4 spins and 22 couplings per cell, supercells of some thousands of spins): 17 s on 16 vCPUs (Intel Xeon).", "Together these used 4.1 vCPU-hours."]}}